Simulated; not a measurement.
{"formula": "Ag8GeS6", "space_group": "Pna2_1", "property": "relaxed structure and ground state", "method": {"name": "optB86b-vdW", "program": "VASP 6.6.1", "in_general": "The crystal is relaxed with density functional theory in VASP, a plane-wave PAW code, using optB86b-vdW, a nonlocal van der Waals functional, with spin. DFT starts from a learned potential's guess (PET-MAD or PET-OMat) where that lies near the starting structure, and from the starting structure too where the guess goes far. A few collinear magnetic orders are tried wherever a moment survives, and the relaxation keeps the starting symmetry unless such an order lowers it. All this is at 0 K, for perfectly ordered crystals, without zero-point energy, spin–orbit coupling or a Hubbard U. VASP gives the energies, forces and stresses, and our own optimiser moves the atoms and the cell, with the stress corrected for the finite cutoff."}, "values": {"volume_Å3_per_atom": 19.78, "density_g_per_cm3": 6.31, "formation_energy_eV_per_atom": -0.146, "band_gap_eV": 0.53, "least_direct_gap_eV": 0.53, "magnetic_order": "none"}, "structure": {"cell": {"a": 15.117, "b": 7.439, "c": 10.557}, "sites": [["Ag", "4a", 0.0135, 0.0203, 0], ["Ag", "4a", 0.0584, 0.2355, 0.2232], ["Ag", "4a", 0.0688, 0.5842, 0.8965], ["Ag", "4a", 0.0924, 0.6104, 0.584], ["Ag", "4a", 0.135, 0.2763, 0.7555], ["Ag", "4a", 0.2201, 0.014, 0.9686], ["Ag", "4a", 0.2316, 0.8814, 0.5671], ["Ag", "4a", 0.2418, 0.6425, 0.7849], ["Ge", "4a", 0.1229, 0.7318, 0.234], ["S", "4a", 0.0021, 0.7255, 0.1117], ["S", "4a", 0.1154, 0.8431, 0.7516], ["S", "4a", 0.1165, 0.2813, -0.0085], ["S", "4a", 0.1227, 0.4933, 0.3636], ["S", "4a", 0.1283, 0.9762, 0.3598], ["S", "4a", 0.2404, 0.7317, 0.1058]], "relaxed_in": "optB86b-vdW", "starting_structure": "a measured one from the Crystallography Open Database", "before_relaxation": {"space_group": "Pna2_1", "cell": {"a": 15.149, "b": 7.476, "c": 10.589}, "sites": [["Ag", "4a", 0.0169, 0.0104, 0], ["Ag", "4a", 0.0622, 0.2257, 0.2348], ["Ag", "4a", 0.0677, 0.5617, 0.9165], ["Ag", "4a", 0.0813, 0.5908, 0.5939], ["Ag", "4a", 0.127, 0.2231, 0.7741], ["Ag", "4a", 0.2237, 0, 0.9797], ["Ag", "4a", 0.2273, 0.8842, 0.5822], ["Ag", "4a", 0.2412, 0.6277, 0.8034], ["Ge", "4a", 0.1243, 0.7285, 0.2495], ["S", "4a", 0.0046, 0.73, 0.1295], ["S", "4a", 0.1136, 0.8131, 0.763], ["S", "4a", 0.1224, 0.2668, 0.009], ["S", "4a", 0.1225, 0.49, 0.3725], ["S", "4a", 0.1274, 0.9684, 0.3741], ["S", "4a", 0.2418, 0.7335, 0.1275]]}}, "measured": ["Measured at an unlisted temperature: a = 15.149 Å, b = 7.476 Å and c = 10.589 Å (Eulenberger, Monatshefte für Chemie - Chemical Monthly, 1977; COD 9009692). The relaxed volume is 1.0% smaller. In the measured cell, the relaxed fractional coordinates put the farthest atom 0.42 Å from its measured place. One Ag atom's 3 nearest Ag in the measured crystal lie at a mean of 3.10 Å, and in the relaxed one the same atoms lie at a mean of 2.95 Å. Either the calculation or the measurement may be at fault, since published coordinates are often much less sure than the cell."], "notes_on_the_results": {"notes": ["Relaxed Ag₈GeS₆: space group Pna2_1, 60 atoms in the primitive cell, 19.78 Å³ per atom, 6.31 g/cm³", "Neighbours: Ag1 has 4 S (3 at 2.49 to 2.60 and 1 at 3.32 Å) and 3 Ag (1 at 2.93, 1 at 3.14 and 1 at 3.30 Å) [AgS₄, with angles of 86 to 138°; 1 more S at 3.45 Å]. Ag2 has 4 S at 2.61 to 2.71 Å and 4 Ag at 2.93 to 3.17 Å. Ag3 has 4 S at 2.56 to 2.97 Å and 3 Ag (1 at 2.90, 1 at 2.91 and 1 at 2.97 Å) [AgS₄, with angles of 79 to 145°]. Ag4 has 3 S (1 at 2.50, 1 at 2.53 and 1 at 2.89 Å, the nearest two 150° apart) and 5 Ag at 2.92 to 3.17 Å [1 more S at 3.40 Å]. Ag5 and Ag6 have 4 S (3 at 2.48 to 2.63 and 1 at 3.06 to 3.24 Å) and 4 Ag at 2.91 to 3.24 Å. Ag7 has 4 S at 2.54 to 2.78 Å and 3 Ag (1 at 2.91, 1 at 2.92 and 1 at 3.01 Å) [AgS₄, with angles of 88 to 143°]. Ag8 has 2 S at 2.45 Å (168° apart) and 5 Ag at 2.90 to 3.18 Å. Ge has 4 S (1 at 2.23, 2 at 2.24 and 1 at 2.25 Å) [GeS₄ tetrahedron, angles 106 to 113°]. S1 and S5 have 1 Ge at 2.24 to 2.25 Å and 4 Ag at 2.45 to 2.89 Å. S2 has 8 Ag (5 at 2.45 to 2.71 and 3 at 3.06 to 3.32 Å). S3 has 6 Ag at 2.49 to 2.62 Å. S4 has 1 Ge at 2.24 Å and 4 Ag (3 at 2.53 to 2.63 and 1 at 2.97 Å). S6 has 1 Ge at 2.23 Å and 3 Ag (1 at 2.48, 1 at 2.57 and 1 at 2.67 Å). The shortest Ag–Ge distance is 3.67 Å.", "DFT ends in this structure both from the starting structure and from a learned potential's guess.", "Formation energy: −0.146 eV per atom, from fcc Ag (space group Fm-3m), Ge (space group Fd-3m) and orthorhombic S₈ (space group Fddd).", "Magnetism: no moments survive from a start with parallel spins.", "Band gap (optB86b-vdW): 0.53 eV, direct, at Γ."]}, "run_times": {"this_calculation": ["The learned potential PET-MAD, first guess at the structure, which DFT may not use (60 atoms): 21 s on 4 vCPUs (AMD EPYC).", "VASP, optB86b-vdW single point, 5 runs (60 atoms): from 13 min (4 k-points, spin-polarised, light settings) to 40 min (32 k-points) on 32 vCPUs, summing to 2.1 h.", "The learned potential PET-OMat, finite-difference Hessian to precondition DFT's relaxation, 2 runs (60 atoms): 17 to 24 s each on 4 vCPUs (AMD EPYC).", "VASP, optB86b-vdW relaxation, 2 runs (60 atoms): 78 min (4 k-points, 9 steps) and 85 min (12 k-points, 6 steps) on 32 vCPUs (Intel Xeon).", "VASP, optB86b-vdW single point with band energies (60 atoms, 16 k-points, bands at 62 k-points): 2.8 h on 32 vCPUs (Intel Xeon).", "Together these used 243 vCPU-hours."]}}